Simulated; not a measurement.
{"material": "NbSi₂ on InGaAs₂(001)", "family": "semiconductors under one contact", "design": {"semiconductor": "InGaAs2", "face": "(001)", "contact": "NbSi2"}, "name": "NbSi₂ on InGaAs₂(001)", "semiconductor": "InGaAs2", "semiconductor_face": "(001)", "contact": "NbSi2", "contact_structure": "CrSi₂ type", "contact_space_group": "P6_222", "spin": "none, so any magnetic order is left out", "terminating_element": null, "segregated_element": null, "method": "Periodic cells of alternating semiconductor and contact, each with two interfaces and its own orientation of the contact, which takes the strain. The learned potential PET-MAD chose each cell's endings and arrangement. Our DFT code then relaxed all but the semiconductor's middle in r²SCAN (PAW, 480 eV). A barrier joins r²SCAN's Fermi level to the bulk's HSE06 band edges through the electrostatic potential in that middle, with spin–orbit coupling in the valence edge. It and the interface energy are means of the cell's two interfaces. The interface energy is against the bulk semiconductor and the strained contact, whose strain energy is the learned potential's, at the chemical potentials given, which are in the middle of any range that is left free, and against the pure element for any added atoms. That with no reservoir has each cell at the potentials that favour it least, of those that the two crystals allow with the difference between the two mixed elements held as given. A relaxation has settled once its forces are under 0.12 eV/Å and the next step promises under 0.03 eV, or once they are under 0.35 eV/Å and two steps have gained under 0.03 eV.", "check_against_measurements": {"summary": "The calculated electron barriers were compared with 84 published values, for cleanly laid metals and a few silicides on 16 semiconductors, and their difference between two semiconductors under one contact was 0.42 eV off (root mean square), or 0.38 eV without two partly finished cases. Diamond, SiC, GaN and ZnO were then set aside, as their barriers had been 0.6 to 1.2 eV off in separate checks of changing the contact, and on the other eleven it was 0.30 eV off, against 0.58 eV for predicting none, with barriers that were 0.16 eV too low on average, and nearly 0.4 eV on ZnS, ZnTe and CdTe. The difference between two contacts on one III–V crystal was worse than predicting none, and so was that between two nitrides or other such compounds on Si or Ge. On Ge, counting a later comparison, six of the seven contacts that were calculated under 0.35 eV measure 0.49 to 0.60. The ordered alloys, InAs, GaSb, AlSb, AlP, BP, BAs, BeTe, CdSe, the polar faces of CdS, compound contacts on any of these but Si and Ge, hole barriers, interface energies and the effect of changing the face are unchecked.", "properties": {"electron barrier": {"bar": "missed, with an error in a change of 0.42 eV, against a bar of 0.40 and 1.50 for predicting no change, once two partly finished cases are counted", "least_change_taken_as_resolved": "0.45 eV"}}, "failed": {"a barrier's change between two contacts on one III–V crystal": "an error in a change of 0.22 eV, against a bar of 0.40 and 0.17 for predicting no change", "a barrier's change between two nitrides or other such compounds on Si or Ge": "an error in a change of 0.36 eV, against a bar of 0.40 and 0.26 for predicting no change"}}, "notes": ["with one cell, the barrier is that of the arrangement found, and another search could give a different one", "arsenic's chemical potential is against its layers as r²SCAN relaxed them, which lie much further apart than in grey arsenic", "every interface is clean and at 0 K; the search lets the outer 3 to 4 Å of each crystal mix, which for a reactive metal can take up most or all of the contact, as that may be only 11 Å thick", "the search is short and can miss the lowest arrangement, and the barriers have no image lowering or band bending", "the k-mesh is shifted to leave out the zone's centre, so states at a band's very edge aren't sampled; a negative barrier means that the Fermi level lies in the band, and its size is rough", "VASP supplied the band edges' small steps from the k-mesh to the true extrema, and the spin–orbit shift", "the two mixed elements' chemical potentials differ as the energies of formation of InAs and GaAs do, or as nearly as the contact allows", "InGaAs₂ is an ordered crystal, which stands for the alloy with equal parts"], "caution": "Some of these results are doubtful; see the notes after them.", "electron_barrier_eV": -0.23, "hole_barrier_eV": 0.75, "hse06_band_gap_eV": 0.52, "interface_energy_J_per_m2": 1.44, "interface_energy_with_no_reservoir_J_per_m2": 1.7, "values_are": "means over the cells", "cells_without_a_result": 0, "barrier_standard_error_eV": 0.2, "barrier_standard_error_is": "from the difference between a cell's two interfaces", "chemical_potentials_against_the_elements_eV": {"In": -0.36, "Ga": -0.49, "As": -0.36, "Nb": -0.8, "Si": -0.4}, "cells": [{"contact_face": "(0001)", "contact_strains_percent": [4.0, 0.0], "area_angstrom2": 103.5, "formula": "As53Ga25In24Nb42Si79", "electron_barrier_eV": -0.23, "hole_barrier_eV": 0.75, "interface_energy_J_per_m2": 1.44, "rough_electron_barriers_at_the_semiconductors_upper_and_lower_faces_from_the_field_in_its_middle_eV": [-0.43, -0.03], "k_mesh": [4, 2, 1], "largest_force_eV_per_angstrom": 0.109, "relaxation_settled": true, "thickest_mixed_layer_angstrom": 0.1, "contact_atoms": 121, "contact_atoms_over_3.6_angstrom_from_the_semiconductors": 86, "structure_from_the_learned_potential": {"lattice_angstrom": [[-8.308, 0.0, 0.0], [-4.154, -12.462, 0.0], [-0.003, 3.331, 42.716]], "species": ["Nb", "Nb", "Nb", "Nb", "Si", "Si", "Si", "Si", "Si", "Nb", "Si", "Si", "Si", "Si", "Si", "Si", "Si", "Si", "Si", "Si", "Si", "Si", "Si", "Nb", "Nb", "Nb", "Nb", "Nb", "Si", "As", "As", "As", "As", "As", "In", "Ga", "In", "In", "In", "In", "As", "As", "As", "As", "As", "As", "Ga", "Ga", "Ga", "Ga", "Ga", "Ga", "In", "As", "As", "As", "As", "As", "As", "In", "In", "In", "In", "In", "In", "As", "As", "As", "As", "As", "As", "Ga", "Ga", "Ga", "Ga", "Ga", "Ga", "As", "As", "As", "As", "As", "As", "In", "In", "In", "In", "In", "In", "As", "As", "As", "As", "As", "As", "Ga", "Ga", "Ga", "Ga", "Ga", "Ga", "As", "As", "As", "As", "As", "As", "In", "In", "In", "In", "In", "In", "As", "As", "As", "As", "As", "As", "Ga", "Ga", "Ga", "Ga", "Ga", "Ga", "As", "As", "As", "As", "As", "Nb", "Nb", "As", "Nb", "Nb", "Si", "Si", "Si", "Si", "Si", "Nb", "Si", "Si", "Si", "Nb", "Nb", "Si", "Si", "Si", "Si", "Si", "Si", "Nb", "Nb", "Si", "Si", "Si", "Si", "Nb", "Nb", "Nb", "Si", "Si", "Si", "Si", "Si", "Si", "Si", "Nb", "Nb", "Nb", "Nb", "Nb", "Si", "Si", "Si", "Si", "Si", "Nb", "Nb", "Nb", "Nb", "Nb", "Si", "Si", "Si", "Si", "Si", "Si", "Si", "Si", "Si", "Si", "Si", "Si", "Si", "Si", "Si", "Si", "Si", "Si", "Si", "Si", "Nb", "Nb", "Nb", "Nb", "Nb", "Si", "Si", "Si", "Si", "Si", "Nb", "Nb", "Nb", "Nb", "Nb", "Si", "Si", "Si", "Si", "Si"], "cartesian_positions_angstrom": [[-2.068, -3.344, -15.477], [-6.216, -0.792, -15.476], [-6.227, -10.808, -15.464], [-6.228, -5.791, -15.463], [-4.886, -8.194, -15.501], [-3.448, -0.878, -15.436], [-4.827, -3.25, -15.436], [-0.649, -0.722, -15.428], [-7.628, -3.415, -15.431], [-10.393, -8.303, -15.458], [-7.598, -8.397, -15.479], [-3.456, -5.876, -15.419], [-8.999, -10.723, -15.425], [-8.99, -5.725, -15.422], [-11.762, -10.874, -15.415], [-4.823, -1.047, -13.337], [-3.443, -3.101, -13.331], [-7.586, -1.061, -13.323], [-4.866, -10.622, -13.309], [-8.986, -3.077, -13.329], [-7.642, -10.551, -13.315], [-4.863, -5.956, -13.31], [-7.642, -6.085, -13.313], [-2.056, -0.861, -13.234], [-6.209, -3.276, -13.234], [-2.063, -5.957, -13.223], [-10.372, -10.647, -13.223], [-6.211, -8.302, -13.16], [-8.864, -8.308, -13.33], [-3.539, -8.305, -13.21], [-8.351, -4.563, -11.648], [-4.076, -12.057, -11.625], [-8.354, -12.045, -11.628], [-4.067, -4.544, -11.604], [-6.231, -9.793, -10.514], [-10.216, -8.298, -11.391], [-6.224, -6.815, -10.511], [-6.22, -2.301, -10.488], [-2.073, -1.849, -10.49], [-10.398, -6.262, -9.867], [-4.337, -10.364, -8.626], [-8.124, -10.361, -8.619], [-8.301, -2.074, -8.798], [-4.147, -2.071, -8.792], [-4.339, -6.247, -8.616], [-8.131, -6.24, -8.63], [-8.288, -8.3, -7.234], [-8.27, -4.093, -7.325], [-4.18, -8.307, -7.23], [-4.18, -4.091, -7.32], [-4.116, -0.051, -7.32], [-0.026, -0.055, -7.326], [-10.386, -10.327, -9.856], [-10.386, -8.309, -5.923], [-2.07, -4.16, -5.974], [-6.234, -8.307, -5.872], [-6.226, -4.131, -5.924], [-6.227, 0.005, -5.972], [-2.07, -0.024, -5.924], [-10.385, -10.385, -4.323], [-2.077, -6.231, -4.323], [-6.231, -10.385, -4.323], [-6.231, -6.231, -4.323], [-6.231, -2.077, -4.323], [-2.077, -2.077, -4.323], [-8.308, -10.385, -2.726], [-8.308, -6.231, -2.726], [-4.154, -10.385, -2.726], [-4.154, -6.231, -2.726], [-4.154, -2.077, -2.726], [-8.308, -2.077, -2.726], [-8.308, -8.308, -1.363], [-8.308, -4.154, -1.363], [-4.154, -8.308, -1.363], [-4.154, -4.154, -1.363], [-4.154, 0.0, -1.363], [0.0, 0.0, -1.363], [-10.385, -8.308, 0.0], [-2.077, -4.154, 0.0], [-6.231, -8.308, 0.0], [-6.231, -4.154, 0.0], [-6.231, 0.0, 0.0], [-2.077, 0.0, 0.0], [-10.385, -10.385, 1.597], [-2.077, -6.231, 1.597], [-6.231, -10.385, 1.597], [-6.231, -6.231, 1.597], [-6.231, -2.077, 1.597], [-2.077, -2.077, 1.597], [-8.308, -10.385, 3.195], [-8.308, -6.231, 3.195], [-4.154, -10.385, 3.195], [-4.154, -6.231, 3.195], [-4.154, -2.077, 3.195], [-8.308, -2.077, 3.195], [-8.308, -8.308, 4.557], [-8.308, -4.154, 4.557], [-4.154, -8.308, 4.557], [-4.154, -4.154, 4.557], [-4.154, 0.0, 4.557], [0.0, 0.0, 4.557], [-10.386, -8.284, 5.943], [-2.077, -4.142, 5.955], [-6.231, -8.352, 5.938], [-6.231, -4.172, 5.927], [-6.231, -0.006, 5.927], [-2.077, -0.002, 5.948], [-6.24, -6.266, 7.482], [-10.389, -10.376, 7.487], [-6.236, -2.096, 7.494], [-2.085, -6.21, 7.55], [-2.082, -2.066, 7.55], [-6.233, -10.406, 7.565], [-4.2, -6.243, 9.126], [-8.352, -10.463, 9.138], [-4.19, -2.005, 9.137], [-8.279, -6.242, 9.13], [-8.282, -2.01, 9.138], [-4.116, -10.468, 9.142], [-4.175, -4.052, 10.42], [-8.288, -4.058, 10.423], [-4.109, -8.425, 10.438], [-8.356, -8.422, 10.44], [-8.257, -0.012, 10.643], [-8.363, -12.464, 10.641], [-2.079, -4.458, 11.77], [-2.08, -0.033, 11.828], [-6.235, -8.258, 11.83], [-10.388, -8.236, 12.048], [-6.237, -4.154, 12.06], [-4.308, -6.228, 12.067], [-8.158, -6.232, 12.088], [-10.386, -12.467, 12.239], [-10.38, -10.021, 14.164], [-6.235, -2.39, 14.168], [-3.523, -7.507, 14.207], [-8.933, -7.543, 14.209], [-7.68, -4.84, 14.222], [-4.793, -4.886, 14.226], [-3.518, -2.427, 14.248], [-2.084, -4.894, 14.244], [-8.952, -2.444, 14.25], [-4.781, -9.991, 14.255], [-7.672, -9.978, 14.258], [-6.225, -7.524, 14.27], [-6.23, -12.427, 14.294], [-8.879, -12.443, 14.307], [-11.892, -12.428, 14.31], [-4.836, -2.521, 16.373], [-7.634, -2.383, 16.375], [-3.467, -9.89, 16.376], [-8.986, -10.028, 16.377], [-10.384, -7.45, 16.377], [-6.234, -4.957, 16.392], [-3.501, -4.889, 16.4], [-8.976, -5.018, 16.398], [-4.803, -7.518, 16.406], [-7.646, -7.389, 16.405], [-10.385, -12.437, 16.444], [-6.226, -9.946, 16.444], [-2.082, -2.462, 16.445], [-7.629, -12.376, 16.477], [-0.678, -0.037, 16.478], [-6.976, -11.186, 18.599], [-11.134, -8.694, 18.561], [-6.981, -6.208, 18.564], [-2.835, -3.721, 18.582], [-6.984, -1.233, 18.582], [-4.142, -11.183, 18.597], [-8.314, -8.7, 18.57], [-4.155, -6.208, 18.573], [-8.305, -3.718, 18.569], [-4.165, -1.235, 18.595], [-9.63, -11.184, 18.585], [-5.47, -8.695, 18.585], [-9.635, -6.209, 18.564], [-5.478, -3.718, 18.568], [-1.327, -1.229, 18.604], [-6.231, -12.44, 20.752], [-10.384, -9.942, 20.745], [-6.232, -7.453, 20.74], [-2.078, -4.965, 20.741], [-6.232, -2.475, 20.745], [-7.641, -0.051, 20.755], [-7.647, -10.009, 20.752], [-3.487, -7.524, 20.745], [-7.647, -5.035, 20.743], [-3.489, -2.546, 20.753], [-4.814, -9.87, 20.757], [-8.971, -7.381, 20.743], [-4.818, -4.894, 20.748], [-8.967, -2.408, 20.753], [-8.971, -12.367, 20.756], [-3.49, -9.886, 22.932], [-7.652, -7.397, 22.924], [-3.496, -4.902, 22.931], [-7.647, -2.409, 22.929], [-7.648, -12.376, 22.935], [-0.656, -0.044, 22.933], [-8.966, -10.016, 22.934], [-4.812, -7.523, 22.926], [-8.967, -5.034, 22.931], [-4.808, -2.535, 22.927], [-10.383, -12.44, 22.942], [-6.229, -9.951, 22.938], [-10.384, -7.452, 22.938], [-6.232, -4.966, 22.936], [-2.076, -2.476, 22.939], [-6.974, -11.197, 25.096], [-11.141, -8.698, 25.087], [-6.977, -6.227, 25.076], [-2.829, -3.723, 25.092], [-6.985, -1.232, 25.085], [-4.149, -11.2, 25.118], [-8.305, -8.705, 25.118], [-4.157, -6.221, 25.114], [-8.311, -3.719, 25.113], [-4.151, -1.232, 25.119], [-9.628, -11.199, 25.099], [-5.468, -8.707, 25.087], [-9.63, -6.208, 25.099], [-5.487, -3.706, 25.075], [-1.313, -1.236, 25.088]]}, "structure_relaxed_in_r2scan": {"lattice_angstrom": [[-8.308, 0.0, 0.0], [-4.154, -12.462, 0.0], [-0.001, 3.339, 42.703]], "species": ["Nb", "Nb", "Nb", "Nb", "Si", "Si", "Si", "Si", "Si", "Nb", "Si", "Si", "Si", "Si", "Si", "Si", "Si", "Si", "Si", "Si", "Si", "Si", "Si", "Nb", "Nb", "Nb", "Nb", "Nb", "Si", "As", "As", "As", "As", "As", "In", "Ga", "In", "In", "In", "In", "As", "As", "As", "As", "As", "As", "Ga", "Ga", "Ga", "Ga", "Ga", "Ga", "In", "As", "As", "As", "As", "As", "As", "In", "In", "In", "In", "In", "In", "As", "As", "As", "As", "As", "As", "Ga", "Ga", "Ga", "Ga", "Ga", "Ga", "As", "As", "As", "As", "As", "As", "In", "In", "In", "In", "In", "In", "As", "As", "As", "As", "As", "As", "Ga", "Ga", "Ga", "Ga", "Ga", "Ga", "As", "As", "As", "As", "As", "As", "In", "In", "In", "In", "In", "In", "As", "As", "As", "As", "As", "As", "Ga", "Ga", "Ga", "Ga", "Ga", "Ga", "As", "As", "As", "As", "As", "Nb", "Nb", "As", "Nb", "Nb", "Si", "Si", "Si", "Si", "Si", "Nb", "Si", "Si", "Si", "Nb", "Nb", "Si", "Si", "Si", "Si", "Si", "Si", "Nb", "Nb", "Si", "Si", "Si", "Si", "Nb", "Nb", "Nb", "Si", "Si", "Si", "Si", "Si", "Si", "Si", "Nb", "Nb", "Nb", "Nb", "Nb", "Si", "Si", "Si", "Si", "Si", "Nb", "Nb", "Nb", "Nb", "Nb", "Si", "Si", "Si", "Si", "Si", "Si", "Si", "Si", "Si", "Si", "Si", "Si", "Si", "Si", "Si", "Si", "Si", "Si", "Si", "Si", "Nb", "Nb", "Nb", "Nb", "Nb", "Si", "Si", "Si", "Si", "Si", "Nb", "Nb", "Nb", "Nb", "Nb", "Si", "Si", "Si", "Si", "Si"], "cartesian_positions_angstrom": [[-2.077, -3.35, -15.438], [-6.211, -0.785, -15.438], [-6.234, -10.802, -15.419], [-6.23, -5.8, -15.416], [-4.875, -8.193, -15.496], [-3.453, -0.864, -15.403], [-4.834, -3.265, -15.407], [-0.653, -0.711, -15.404], [-7.643, -3.441, -15.402], [-10.394, -8.3, -15.438], [-7.607, -8.401, -15.47], [-3.458, -5.87, -15.414], [-9.0, -10.727, -15.414], [-8.992, -5.715, -15.405], [-11.773, -10.897, -15.41], [-4.822, -1.061, -13.308], [-3.459, -3.077, -13.302], [-7.598, -1.092, -13.299], [-4.834, -10.592, -13.301], [-8.993, -3.058, -13.3], [-7.687, -10.523, -13.295], [-4.818, -5.974, -13.302], [-7.684, -6.126, -13.292], [-2.057, -0.866, -13.234], [-6.217, -3.277, -13.237], [-2.073, -5.964, -13.228], [-10.374, -10.645, -13.231], [-6.208, -8.303, -13.227], [-8.872, -8.301, -13.334], [-3.53, -8.32, -13.232], [-8.345, -4.576, -11.627], [-4.1, -12.051, -11.609], [-8.342, -12.047, -11.595], [-4.108, -4.536, -11.571], [-6.256, -9.821, -10.562], [-10.242, -8.309, -11.403], [-6.207, -6.779, -10.561], [-6.22, -2.271, -10.507], [-2.074, -1.875, -10.505], [-10.38, -6.258, -9.905], [-4.352, -10.364, -8.626], [-8.128, -10.36, -8.61], [-8.302, -2.076, -8.781], [-4.148, -2.074, -8.775], [-4.328, -6.257, -8.614], [-8.114, -6.247, -8.626], [-8.288, -8.301, -7.244], [-8.264, -4.106, -7.332], [-4.173, -8.311, -7.241], [-4.176, -4.106, -7.328], [-4.118, -0.045, -7.326], [-0.029, -0.048, -7.332], [-10.392, -10.344, -9.889], [-10.384, -8.308, -5.912], [-2.067, -4.164, -5.967], [-6.232, -8.308, -5.867], [-6.222, -4.13, -5.915], [-6.229, 0.011, -5.966], [-2.073, -0.024, -5.915], [-10.385, -10.385, -4.323], [-2.077, -6.231, -4.323], [-6.231, -10.385, -4.323], [-6.231, -6.231, -4.323], [-6.231, -2.077, -4.323], [-2.077, -2.077, -4.323], [-8.308, -10.385, -2.726], [-8.308, -6.231, -2.726], [-4.154, -10.385, -2.726], [-4.154, -6.231, -2.726], [-4.154, -2.077, -2.726], [-8.308, -2.077, -2.726], [-8.308, -8.308, -1.363], [-8.308, -4.154, -1.363], [-4.154, -8.308, -1.363], [-4.154, -4.154, -1.363], [-4.154, 0.0, -1.363], [0.0, 0.0, -1.363], [-10.385, -8.308, 0.0], [-2.077, -4.154, 0.0], [-6.231, -8.308, 0.0], [-6.231, -4.154, 0.0], [-6.231, 0.0, 0.0], [-2.077, 0.0, 0.0], [-10.385, -10.385, 1.597], [-2.077, -6.231, 1.597], [-6.231, -10.385, 1.597], [-6.231, -6.231, 1.597], [-6.231, -2.077, 1.597], [-2.077, -2.077, 1.597], [-8.308, -10.385, 3.195], [-8.308, -6.231, 3.195], [-4.154, -10.385, 3.195], [-4.154, -6.231, 3.195], [-4.154, -2.077, 3.195], [-8.308, -2.077, 3.195], [-8.308, -8.308, 4.557], [-8.308, -4.154, 4.557], [-4.154, -8.308, 4.557], [-4.154, -4.154, 4.557], [-4.154, 0.0, 4.557], [0.0, 0.0, 4.557], [-10.384, -8.274, 5.933], [-2.076, -4.151, 5.946], [-6.232, -8.342, 5.928], [-6.233, -4.183, 5.923], [-6.231, -0.011, 5.92], [-2.077, -0.004, 5.936], [-6.236, -6.272, 7.519], [-10.382, -10.374, 7.484], [-6.237, -2.104, 7.505], [-2.075, -6.208, 7.581], [-2.079, -2.07, 7.556], [-6.228, -10.406, 7.562], [-4.186, -6.242, 9.133], [-8.345, -10.465, 9.127], [-4.189, -2.009, 9.139], [-8.277, -6.244, 9.149], [-8.282, -2.01, 9.144], [-4.109, -10.462, 9.126], [-4.158, -4.057, 10.43], [-8.307, -4.058, 10.439], [-4.111, -8.416, 10.425], [-8.34, -8.424, 10.436], [-8.254, 0.006, 10.63], [-8.359, -12.462, 10.628], [-2.079, -4.384, 11.768], [-2.076, 0.008, 11.822], [-6.222, -8.32, 11.788], [-10.378, -8.305, 11.978], [-6.241, -4.141, 12.024], [-4.332, -6.214, 12.092], [-8.124, -6.225, 12.122], [-10.381, -12.435, 12.234], [-10.38, -10.03, 14.14], [-6.231, -2.387, 14.161], [-3.512, -7.47, 14.191], [-8.958, -7.547, 14.184], [-7.661, -4.829, 14.205], [-4.8, -4.902, 14.217], [-3.571, -2.447, 14.254], [-2.071, -4.919, 14.259], [-8.892, -2.506, 14.253], [-4.728, -9.974, 14.257], [-7.734, -9.914, 14.254], [-6.239, -7.521, 14.266], [-6.229, -12.445, 14.29], [-8.876, -12.471, 14.298], [-11.89, -12.41, 14.296], [-4.841, -2.527, 16.385], [-7.626, -2.369, 16.382], [-3.458, -9.886, 16.381], [-8.994, -10.048, 16.38], [-10.388, -7.441, 16.376], [-6.231, -4.957, 16.398], [-3.484, -4.886, 16.394], [-8.966, -5.048, 16.392], [-4.825, -7.514, 16.396], [-7.654, -7.352, 16.392], [-10.383, -12.442, 16.416], [-6.234, -9.928, 16.392], [-2.074, -2.484, 16.397], [-7.626, -12.346, 16.451], [-0.68, -0.065, 16.451], [-6.99, -11.177, 18.585], [-11.14, -8.701, 18.559], [-6.997, -6.212, 18.566], [-2.843, -3.711, 18.572], [-6.997, -1.22, 18.584], [-4.147, -11.19, 18.581], [-8.305, -8.702, 18.56], [-4.152, -6.204, 18.556], [-8.308, -3.715, 18.562], [-4.157, -1.22, 18.584], [-9.615, -11.192, 18.582], [-5.463, -8.7, 18.569], [-9.622, -6.204, 18.562], [-5.468, -3.707, 18.567], [-1.313, -1.234, 18.586], [-6.23, -12.437, 20.747], [-10.384, -9.941, 20.742], [-6.23, -7.454, 20.741], [-2.076, -4.963, 20.74], [-6.229, -2.472, 20.746], [-7.649, -0.057, 20.75], [-7.65, -10.018, 20.749], [-3.493, -7.525, 20.739], [-7.65, -5.041, 20.738], [-3.492, -2.548, 20.745], [-4.811, -9.866, 20.746], [-8.966, -7.374, 20.735], [-4.811, -4.888, 20.741], [-8.963, -2.399, 20.748], [-8.965, -12.354, 20.751], [-3.491, -9.882, 22.939], [-7.648, -7.39, 22.931], [-3.494, -4.89, 22.934], [-7.649, -2.396, 22.936], [-7.645, -12.36, 22.944], [-0.659, -0.046, 22.942], [-8.967, -10.02, 22.94], [-4.811, -7.53, 22.933], [-8.966, -5.037, 22.934], [-4.809, -2.531, 22.931], [-10.382, -12.438, 22.944], [-6.23, -9.944, 22.942], [-10.384, -7.457, 22.933], [-6.231, -4.96, 22.93], [-2.076, -2.47, 22.937], [-6.992, -11.188, 25.119], [-11.147, -8.704, 25.093], [-6.981, -6.221, 25.087], [-2.832, -3.716, 25.1], [-6.999, -1.227, 25.107], [-4.149, -11.196, 25.129], [-8.307, -8.699, 25.114], [-4.148, -6.212, 25.113], [-8.314, -3.714, 25.113], [-4.148, -1.222, 25.116], [-9.615, -11.198, 25.12], [-5.459, -8.696, 25.103], [-9.623, -6.215, 25.103], [-5.486, -3.692, 25.083], [-1.305, -1.222, 25.095]]}}], "notes_on_the_results": {"notes": ["at electron barriers under 0.17 eV the Fermi level is inside r²SCAN's own conduction band, whose electrons may hold the barrier up", "the search could add or remove atoms at the chemical potentials given, as if from a reservoir, and the interface energy includes what that gained; had the two crystals been their only source, with pure elements left over or the alloy's proportions shifted, the same cells would give 1.70 J/m², or less if those elements reacted in turn", "along (001) this ordered alloy is a stack of pure planes, and the search tried only three of each face's four endings, so which parent compound's layer meets the contact, and a surplus of up to a plane, may come from that limit or from only a slight preference", "the calculated gap is 0.2 to 0.4 eV narrower than the measured one"]}, "run_times": ["structure search with the learned potential PET-MAD (223 atoms): 924 s on 16 vCPUs (AMD EPYC).", "r²SCAN relaxation in our DFT code (223 atoms): 264 s on 60 vCPUs (Intel Xeon).", "r²SCAN single point in our DFT code (223 atoms): 386 s on 60 vCPUs (Intel Xeon)."]}